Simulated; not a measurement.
{"formula": "TiNbRu2", "space_group": "Fm-3m", "property": "plasma frequency and Fermi velocity", "method": {"name": "r²SCAN", "program": "The DFT code and BoltzTraP2 26.3.1", "known_error": "In our tests on 28 metals, its plasma frequencies missed the measured ones by 13% in the median and were mostly too high, most of all in the magnets Fe and FeSn, at 1.7 and 2.6 times the measured."}, "notes": ["BoltzTraP2 interpolated the bands from 4735 irreducible k-points. The sums over the Fermi surface are at 300 K, without spin–orbit coupling. The plasma frequency is Drude's, unscreened. All electrons are taken to have one mean free path λ, which isn't calculated. Correlations that make electrons heavier are left out."], "structure": {"cell": {"a": 6.229}, "sites": [["Ti", "4a", 0, 0, 0], ["Nb", "4b", 0.5, 0.5, 0.5], ["Ru", "8c", 0.25, 0.25, 0.25]], "relaxed_in": "r²SCAN", "starting_structure": "a calculated one from the Materials Project"}, "values": {"plasma_frequency_eV": 4.74, "rms_fermi_velocity_1e5_m_per_s": 3.83, "resistivity_times_mean_free_path_1e-16_ohm_m2": 9.99}, "ground_state": {"method": "r²SCAN", "program": "dft", "energy_above_hull_meV_per_atom": 43, "magnetic_order": "none"}, "notes_on_the_results": {"notes": ["On their own k-mesh, these sums have 0.89 states per eV and atom at the Fermi level."]}, "run_times": {"this_property": ["r²SCAN single point with band energies, 9 runs (4 atoms, 9×9×9 k-mesh): from 8 s (bands at 56 k-points) to 21 s (bands at 752 k-points) on 4 vCPUs (Intel Xeon), summing to 2.1 min.", "r²SCAN single point with band energies, 4 runs (4 atoms, 9×9×9 k-mesh): from 7 s (bands at 1,771 k-points) to 8 s (bands at 1,578 k-points) on 16 vCPUs, summing to 31 s.", "BoltzTraP2, band interpolation and Boltzmann transport, 5 runs (4 atoms, 6 bands): from 9 s (286 irreducible k-points) to 59 s (1,771 irreducible k-points) on 4 vCPUs (AMD EPYC), summing to 1.9 min.", "BoltzTraP2, band interpolation and Boltzmann transport (4 atoms, 6 bands, 4,735 irreducible k-points): 4.2 min on 32 vCPUs (AMD EPYC).", "Together these used 2.6 vCPU-hours."]}}